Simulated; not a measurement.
{"formula": "Sc2OI3", "space_group": "C2/m", "property": "relaxed structure and formation energy", "method": {"name": "r²SCAN+rVV10", "program": "our DFT code", "known_error": "On crystals of molecules or chains in our tests, it missed measured formation enthalpies by 0.07 eV per atom and volumes by 3% on average. Its competing phases and elements may have used any of our builds. Put on one zero, their energies agreed within 0.13 meV per atom in nine of ten, but about one magnetic run in fifty ended in another state."}, "notes": ["The values with spin–orbit coupling rest on a further run, with no atom moved. All the others leave it out. In our tests on six compounds, our DFT code and VASP differed by 0.01 eV per atom on average in the coupling's effect on the formation energy.", "The hull is built from a list of measured and predicted phases of these elements, in the same method. Most of those were relaxed by a learned potential and then loosely by DFT, which in a few left the potential's cell as it was.", "In our tests the cohesive energies of 22 transition metals missed by 0.4 eV per atom on average, and a compound carries its elements' errors in proportion.", "A label such as Sc1 counts that element's sites, in the structure's order.", "The formation energy is relative to hcp Sc (ferromagnetic in r²SCAN+rVV10, unlike the real metal; the moments lower that metal by about 40 meV per Sc atom), O₂ molecules and solid I₂.", "Our list of phases has no other structure of this formula, so none was compared."], "caution": "Some of these results are doubtful; see the notes after them.", "values": {"formation_energy_eV_per_atom": -2.066, "energy_above_hull_meV_per_atom": 7, "cohesive_energy_eV_per_atom": 4.67, "band_gap_eV": 0.49, "gap_is_direct": false, "least_direct_gap_eV": 0.75, "density_g_per_cm3": 4.66, "volume_Å3_per_atom": 28.9, "magnetic_order": "none", "formation_energy_with_spin_orbit_eV_per_atom": -2.053, "band_gap_with_spin_orbit_eV": 0.49, "least_direct_gap_with_spin_orbit_eV": 0.75, "dimensions_of_bonding": 1, "is_polar": false, "nearest_neighbours_Å": {"Sc–O": 2.06, "Sc–I": 2.88}, "neighbours": {"Sc1": "2 O at 2.06 Å (87° apart), 1 Sc at 2.99 Å and 4 I (2 at 3.02 and 2 at 3.04 Å) [ScO₂I₄ trigonal prism]", "Sc2": "2 O at 2.13 Å (128° apart) and 4 I (1 at 2.88, 1 at 2.90 and 2 at 2.93 Å)", "O": "4 Sc (2 at 2.06 and 2 at 2.13 Å)", "I1": "2 Sc at 2.93 Å (81° apart)", "I2": "3 Sc (1 at 2.90 and 2 at 3.04 Å)", "I3": "3 Sc (1 at 2.88 and 2 at 3.02 Å)"}, "lowest_mixture_of_other_formulas": [{"formula": "Sc12I25", "space_group": "P-1", "share_of_atoms": 0.5, "formation_energy_eV_per_atom": -1.326, "structure_is_from": "the Materials Project"}, {"formula": "ScOI", "space_group": "C2/m", "share_of_atoms": 0.486, "formation_energy_eV_per_atom": -2.837, "structure_is_from": "the Materials Project"}, {"formula": "Sc2O", "space_group": "I4_1/amd", "share_of_atoms": 0.013, "formation_energy_eV_per_atom": -2.188, "structure_is_from": "OQMD"}], "energy_above_that_mixture_meV_per_atom": 7}, "structure": {"cell": {"a": 18.465, "b": 3.828, "c": 10.501, "beta": 110.88}, "sites": [["Sc", "4i", 0.0731, 0, 0.4693], ["Sc", "4i", 0.4274, 0, 0.2652], ["O", "4i", 0.0439, 0, 0.641], ["I", "4i", 0.141, 0, 0.9571], ["I", "4i", 0.3006, 0, 0.3664], ["I", "4i", 0.4193, 0, 0.7482]], "relaxed_in": "r²SCAN+rVV10", "before_relaxation": {"source": "a calculated one from the Open Quantum Materials Database", "space_group": "C2/m", "cell": {"a": 20.079, "b": 3.839, "c": 10.618, "beta": 112.06}, "sites": [["Sc", "4i", 0.0664, 0, 0.4666], ["Sc", "4i", 0.4281, 0, 0.2651], ["O", "4i", 0.0434, 0, 0.6409], ["I", "4i", 0.1401, 0, 0.9565], ["I", "4i", 0.3144, 0, 0.3729], ["I", "4i", 0.4313, 0, 0.7532]]}}, "notes_on_the_results": {"notes": ["DFT reaches this structure both by itself and after a learned potential has taken the relaxation's first steps. No distortion of lower symmetry was looked for, except any that an order of spins or orbitals brings, so the crystal may be unstable against one.", "With a gap as narrow as this crystal's, r²SCAN+rVV10 can put the wrong valley lowest, as it does in Ge.", "Through its 2 O and 4 I, Sc1 shares edges with 7 Sc. Through its 2 O and 4 I, Sc2 shares edges with 6 Sc.", "The strongest bonds, judged by their lengths, form chains, and the shortest contact between those is I–I at 4.12 Å.", "No moments survive from a start with parallel spins.", "The band gap is indirect, from the zone-boundary point k = (0.5, 0.5, 0) to the zone-boundary point k = (0, 0, 0.5). The least direct gap lies at the zone-boundary point k = (0.5, 0.5, 0). Here k is in the reciprocal axes of the conventional cell.", "In r²SCAN+rVV10, a gap as narrow as this crystal's is often half the real one, or less."]}, "run_times": {"relaxation_and_ground_state": ["The learned potential PET-MAD, first guess at the structure, which DFT may not use (12 atoms): 13 s on 4 vCPUs (Intel Xeon).", "Our DFT code, r²SCAN+rVV10 single point, 3 runs (12 atoms): from 17 s (40 k-points) to 31 s (36 k-points, spin-polarised) on 4 vCPUs (Intel Xeon), summing to 71 s.", "Our DFT code, r²SCAN+rVV10 single point, 2 runs (12 atoms, 160 k-points): 10 to 12 s each on 16 vCPUs.", "Our DFT code, r²SCAN+rVV10 relaxation, 4 runs (12 atoms): from 5 s (36 k-points, 2 steps) to 14 s (120 k-points, 2 steps) on 16 vCPUs, summing to 36 s.", "Our DFT code, r²SCAN+rVV10 single point with band energies, 3 runs (12 atoms, 81 k-points): from 8 s (bands at 40 k-points) to 26 s (bands at 140 k-points) on 16 vCPUs, summing to 48 s.", "Our DFT code, r²SCAN+rVV10+SOC single point with band energies (12 atoms, 40 k-points, bands at 12 k-points): 8 s on 16 vCPUs (AMD EPYC).", "Together these used 36 vCPU-minutes."]}}